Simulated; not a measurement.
{"formula": "CaAl2Te4", "space_group": "P4/nbm", "property": "point defect", "of": {"defect": "Mg on Al's site", "site": ["Al", "2d", 0.75, 0.25, 0.5]}, "method": {"name": "HSE06 supercell at one k-point, with the atoms held where r²SCAN+rVV10 left them after a search in PBEsol, and corrected for its size", "program": "VASP 6.6.1, with our DFT code for the band gap and the permittivities, and pydefect 0.10.1 for the correction", "known_error": "Only two deep acceptors' levels were checked, which were 0.06 and 0.13 eV deeper than measured; it binds localised holes less deeply than our study in r²SCAN, by up to 2 eV in the widest gaps."}, "notes": ["Only the nearest neighbours are listed, so longer bonds may be left out.", "A shallow level's depth isn't the hybrid's own, since the model takes its mass and permittivity from the study in r²SCAN.", "The remaining notes are on the crystal's structure and ground state.", "The gap in r²SCAN+rVV10 is typically 20 to 30% too narrow, by our tests.", "With spin–orbit coupling a gap in r²SCAN+rVV10 is usually too narrow, so it needn't be nearer the real one than the gap without."], "caution": "Some of these results are doubtful; see the notes after them.", "values": {"host_band_gap_eV": 1.98, "stable_charges": [0, -1], "further_charges_may_be_stable": true, "transition_levels": [{"charges": "0/-1", "above_valence_band_eV": 0.04, "below_conduction_band_eV": 1.93, "kind": "shallow acceptor"}]}, "structure": {"origin_choice": 2, "cell": {"a": 8.08, "c": 6.703}, "sites": [["Ca", "2a", 0.25, 0.25, 0], ["Al", "2c", 0.75, 0.25, 0], ["Al", "2d", 0.75, 0.25, 0.5], ["Te", "8m", 0.0725, 0.9275, 0.2474]], "relaxed_in": "r²SCAN+rVV10", "starting_structure": "a calculated one, made by putting other elements into a structure from the Materials Project or the Crystallography Open Database and relaxing it with the learned potential PET-OMat"}, "ground_state": {"method": "r²SCAN+rVV10", "program": "our DFT code", "energy_above_hull_meV_per_atom": 7, "magnetic_order": "none"}, "notes_on_the_results": {"notes": ["Charges from +1 to −1 were calculated, in a supercell of 56 atoms whose images lie 13.2 Å apart. There, at one mean-value k-point, away from Γ, VASP relaxed nine defect structures with PBEsol, and then, with r²SCAN+rVV10, the best at each charge that the defect held. A relaxation stops, often at its first step in the second functional, once it is predicted to gain under 4 meV more in the first or 8 meV in the second, and that gain is counted. One that runs out of steps may have up to 50 meV left. The size correction (after Kumagai and Oba) uses a static permittivity of 12.2 to 12.9 by axis. Of two sites it is on the one that is lowest at a charge of −1, by 0.33 eV in PBEsol. Its other charges were started only there, and on another site its levels may differ.", "VASP then ran HSE06 on two of the defect's structures and on the perfect cell, with the atoms held. Those are the states that were stable in r²SCAN or might become so, and the hybrid hasn't tested any other charge. The valence-band top is the perfect cell's highest level, moved by r²SCAN's step from its k-point to the true top, and the gap of 2.0 eV is HSE06's by our DFT code. These values leave out spin–orbit coupling, which narrows the ground state's gap by 0.12 eV.", "As the Fermi level rises through the gap, the defect's charge goes from 0 to −1. (0/−1) is shallow: no deeper state of its hole was found, and a hydrogen-like model with a calculated band mass of 0.5 free-electron masses binds it by roughly 0.045 eV. No positive state was found to be stable in the gap (but no starting structure put a second hole into the first one's distortion).", "Counting from the valence-band top, the study from r²SCAN+rVV10's energies, in the same gap, has (0/−1) at 0.10 eV. That study's energy at a charge of 0 isn't plain r²SCAN's, whose self-interaction tends to spread a carrier. The trapped hole's energy is taken from its orbital, as calculated in the same structure without that carrier.", "At a charge of −1, it has 4 Te at 2.77 Å and 2 Al at 3.34 Å, where Al had 4 Te at 2.64 Å and 2 Al at 3.35 Å."]}, "run_times": {"this_property": ["Our DFT code, r²SCAN single point, 2 runs (14 atoms): 10 s (24 k-points) and 15 s (96 k-points) on 4 vCPUs (AMD EPYC).", "Our DFT code, r²SCAN single point with band energies (14 atoms, 24 k-points, bands at 53 k-points): 12 s on 16 vCPUs (AMD EPYC).", "Our DFT code, r²SCAN single point with band energies (14 atoms, 24 k-points, bands at 28 k-points): 20 s on 4 vCPUs (AMD EPYC).", "Our DFT code, HSE06 single point with band energies (14 atoms, 36 k-points, bands at 1 k-point): 53 s on 16 vCPUs (AMD EPYC).", "Our DFT code, r²SCAN single point with band energies (14 atoms, 54 k-points, bands at 4 k-points): 14 s on 4 vCPUs (Intel Xeon).", "Our DFT code, r²SCAN DFPT Γ-point phonons, permittivity and Born charges with their ground state (14 atoms, 36 k-points, further k-points of its own for the field's response): 1.8 min on 16 vCPUs (Intel Xeon).", "pydefect, finite-size charge corrections, 12 runs: 2 to 4 s each on 4 vCPUs, summing to 35 s.", "Its runs, timed or not, include those on the perfect crystal, and the semilocal search for the defect's structures."]}}